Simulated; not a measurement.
{"formula": "V5RhPt4", "space_group": "P4/mmm", "property": "electric field gradients and quadrupole couplings", "method": {"name": "r²SCAN", "program": "dft", "known_error": "These runs use the DFT code's usual PAW data, as the ground state did."}, "notes": ["The gradients are for atoms at rest. Vzz is the tensor's principal value of largest size. A coupling is the size of eQVzz/h, for the isotope's tabulated quadrupole moment Q (Stone, IAEA, INDC(NDS)-0833, 2021). A site's number counts its element's sites in the structure's order.", "Spin–orbit coupling is left out, which can move the gradients at and beside Pt. In our tests it moved some heavy elements' by next to nothing, and Bi's in Bi₂Se₃ by over half.", "The gradients are those of the magnetic state, whose order, uneven filling of the orbitals or slight distortion can give a site a gradient or an asymmetry that the structure's symmetry forbids. Where it makes a site's atoms differ, the largest is given. An NQR line leaves out the hyperfine field of that order, which would split it.", "The remaining notes are on the crystal's structure and ground state.", "r²SCAN can give a metal moments that are too large, or that the real one lacks, and can choose the wrong order."], "caution": "Some of these results are doubtful; see the notes after them.", "structure": {"cell": {"a": 2.71, "c": 19.15}, "sites": [["V", "1a", 0, 0, 0], ["V", "2g", 0, 0, 0.2023], ["V", "2g", 0, 0, 0.4051], ["Rh", "1d", 0.5, 0.5, 0.5], ["Pt", "2h", 0.5, 0.5, 0.1013], ["Pt", "2h", 0.5, 0.5, 0.3028]], "relaxed_in": "r²SCAN", "starting_structure": "a calculated one from the Alexandria database"}, "values": {"sites": {"V1": {"Vzz_1e21_V_per_m2": 2.1, "asymmetry": 0.0, "isotope": "51V", "quadrupole_coupling_size_MHz": 2.64, "highest_NQR_line_MHz": 0.566}, "V2": {"Vzz_1e21_V_per_m2": 2.44, "asymmetry": 0.0, "isotope": "51V", "quadrupole_coupling_size_MHz": 3.07, "highest_NQR_line_MHz": 0.658}, "V3": {"Vzz_1e21_V_per_m2": 2.57, "asymmetry": 0.0, "isotope": "51V", "quadrupole_coupling_size_MHz": 3.24, "highest_NQR_line_MHz": 0.693}, "Rh": {"Vzz_1e21_V_per_m2": 4.34, "asymmetry": 0.0}, "Pt1": {"Vzz_1e21_V_per_m2": -2.78, "asymmetry": 0.0, "Vzz_axis": "along c"}, "Pt2": {"Vzz_1e21_V_per_m2": -0.64, "asymmetry": 0.0, "Vzz_axis": "along c"}}}, "ground_state": {"method": "r²SCAN", "program": "dft", "energy_above_hull_meV_per_atom": 42, "magnetic_order": "antiferromagnetic"}, "notes_on_the_results": {"notes": ["At Pt1, a coarser mesh of k-points changes the gradient by 7%.", "At Pt2, a coarser mesh of k-points changes the gradient by 14%.", "By Löwdin's projections in the DFT code, Pt1's d orbitals hold 8.87 electrons, and dxy + dx²−y² − (dxz + dyz)/2 − dz² is −0.02, with z along the axis of Vzz; Pt2's d orbitals hold 8.88 electrons, and dxy + dx²−y² − (dxz + dyz)/2 − dz² is −0.02, with z along the axis of Vzz. These counts move charge from anions to cations, so they compare only between sites with like neighbours, and to about 0.03 electron. A positive imbalance makes Vzz more positive, but uneven p orbitals, which aren't counted, often outweigh it.", "The gradient at Pt1 and Pt2 is what is left of large parts that cancel.", "At V1, V2, V3 and Rh, a coarser mesh of k-points may change the gradient by up to a quarter, or by 0.04 × 10²¹ V/m² where it is small.", "We haven't compared a gradient at Pt1 and Pt2 with measurement, so the known error doesn't cover it."]}, "run_times": {"this_property": ["r²SCAN single point with electric field gradients (20 atoms, 676 k-points, spin-polarised): 4.1 min on 16 vCPUs (Intel Xeon).", "r²SCAN single point with electric field gradients on a coarser k-mesh as a check (20 atoms, 324 k-points, spin-polarised): 5.7 min on 4 vCPUs (Intel Xeon).", "r²SCAN single point (20 atoms, 324 k-points, spin-polarised): 46 s on 16 vCPUs (AMD EPYC).", "Together these used 1.7 vCPU-hours."]}}